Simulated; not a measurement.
{"formula": "Ca2Co", "space_group": "I4/mmm", "property": "relaxed structure and formation energy", "method": {"name": "r²SCAN", "program": "dft", "known_error": "On layered and molecular crystals in our tests, it missed measured formation enthalpies by 0.09 eV per atom on average, and without dispersion forces made volumes 4% too large. Its competing phases and elements may have used any of our builds. Put on one zero, their energies agreed within 0.13 meV per atom in nine of ten, but about one magnetic run in fifty ended in another state."}, "notes": ["The hull is built from a list of measured and predicted phases of these elements, in the same method. Most of those were relaxed by a learned potential and then loosely by DFT, which in a few left the potential's cell as it was.", "In our tests the cohesive energies of 22 transition metals missed by 0.4 eV per atom on average, and a compound carries its elements' errors in proportion.", "The states at the Fermi level are averaged over about 0.1 eV.", "The formation energy is relative to fcc Ca and ferromagnetic fcc Co (lower in r²SCAN than its usual form).", "r²SCAN puts the magnetic metals Cr, Fe and Co too low in energy beside many of their compounds, so one that has been made can seem unstable, most of all where that element is among its competing phases. In our tests, the formation energies of CoSb, Co₂P, Zr₂Co, HfCo₂, FeGe, FeSi and Cr₃Si lay about 0.1 to 0.2 eV per atom above measured ones, but those of Pt's alloys with Cr or Fe (CrPt₃, FePt, FePt₃ and Fe₃Pt) lay about as far below.", "r²SCAN can give a metal moments that are too large, or that the real one lacks, and can choose the wrong order."], "caution": "Some of these results are doubtful; see the notes after them.", "structure": {"cell": {"a": 3.624, "c": 12.796}, "sites": [["Ca", "4e", 0, 0, 0.372], ["Co", "2a", 0, 0, 0]], "relaxed_in": "r²SCAN", "before_relaxation": {"source": "a guess, made by putting other elements into a structure that a learned potential had relaxed, and scaling its cell", "space_group": "I4/mmm", "cell": {"a": 3.626, "c": 11.491}, "sites": [["Ca", "4e", 0, 0, 0.3558], ["Co", "2a", 0, 0, 0]]}}, "values": {"formation_energy_eV_per_atom": 0.26, "energy_above_hull_meV_per_atom": 260, "cohesive_energy_eV_per_atom": 2.7, "band_gap_eV": 0.0, "states_at_fermi_level_per_eV_per_atom": 0.66, "unenhanced_sommerfeld_coefficient_mJ_per_K2_per_mol_of_atoms": 1.54, "density_g_per_cm3": 2.75, "volume_Å3_per_atom": 28.0, "magnetic_order": "antiferromagnetic", "kind_of_order_is_decided_in_this_method": true, "net_moment_μB_per_formula_unit": 0.0, "dimensions_of_bonding": 2, "is_polar": false, "nearest_neighbours_Å": {"Ca–Co": 3.04}, "neighbours": {"Ca": "4 Co at 3.04 Å and 5 Ca (1 at 3.28 and 4 at 3.62 Å)", "Co": "8 Ca at 3.04 Å [cube]"}, "shortest_distances_of_other_pairs_Å": {"Co–Co": 3.62}, "lowest_mixture_of_other_formulas": [{"formula": "Ca", "share_of_atoms": 0.667}, {"formula": "Co", "share_of_atoms": 0.333}], "energy_above_that_mixture_meV_per_atom": 260}, "notes_on_the_results": {"notes": ["DFT reaches this structure both by itself and after a learned potential has taken the relaxation's first steps. No distortion of lower symmetry was looked for, except any that an order of spins or orbitals brings, so the crystal may be unstable against one.", "The strongest bonds, judged by their lengths, form layers, and the shortest contact between those is Ca–Ca at 4.04 Å.", "Another structure of this formula, one from OQMD in space group C2/m, lies 155 meV per atom below the crystal. That structure has a formation energy of 0.105 eV per atom and 30.2 Å³ per atom, and is listed with 6 atoms in its primitive cell. On its own mesh of k-points, that structure's gap is zero in r²SCAN.", "The Ca–Ca contact of 4.04 Å isn't counted as a bond, but is at most 5% longer than the bonds in Ca metal, so the crystal's bonding may well be three-dimensional after all."]}, "run_times": {"relaxation_and_ground_state": ["The learned potential PET-OMat, first guess at the structure, which DFT may not use (3 atoms): 8 s on 4 vCPUs (AMD EPYC).", "r²SCAN single point, 12 runs: from 4 s (3 atoms, 147 k-points, spin-polarised) to 24 s (3 atoms, 576 k-points, spin-polarised, light settings) on 4 vCPUs, summing to 2.0 min.", "r²SCAN relaxation, 3 runs (3 atoms, spin-polarised): from 5 s (243 k-points, 2 steps) to 15 s (512 k-points, 7 steps) on 4 vCPUs (AMD EPYC), summing to 31 s.", "r²SCAN relaxation, 4 runs (spin-polarised): from 8 s (6 atoms, 196 k-points, 5 steps) to 21 s (6 atoms, 240 k-points, 6 steps) on 16 vCPUs, summing to 51 s.", "r²SCAN single point with band energies (6 atoms, 512 k-points, bands at 145 k-points, spin-polarised): 7 s on 16 vCPUs (AMD EPYC).", "Together these used 26 vCPU-minutes."]}}